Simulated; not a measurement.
{"formula": "CdO", "space_group": "R3m", "property": "Seebeck coefficient against doping and temperature", "of": {"carriers": "holes"}, "method": {"name": "Boltzmann equation at a constant relaxation time, on HSE06's bands with spin–orbit coupling", "program": "The DFT code and BoltzTraP2 26.3.1", "known_error": "In our tests on five undoped semimetals at 300 K, it had the wrong sign in two, and missed the measured coefficients by 8 to 79 μV/K, while it gave another, Fe₂VAl, a false gap of about 1 eV. In later tests with the DFT code on ScAs and WSi₂, whose bands overlap by over 1 eV, it had the right signs, and missed their small coefficients by up to 7 μV/K. In our tests on 16 doped crystals with gaps under 1 eV in r²SCAN, it missed 66 measured coefficients by 20 μV/K in the median, and nine in ten by under 70. Our tests had bands that were fitted to HSE06's levels at fewer k-points. Our checks add no k-points between the lines that a note describes, so a value can occasionally be off by several times what they show, above all where many bands cross near an edge, as in a supercell."}, "notes": ["Each mass is that of one parabolic band with as many holes and the same conductivity or Seebeck coefficient.", "The values without an axis are for grains of all orientations side by side.", "While one sign of carrier conducts, the coefficient depends on how the relaxation time changes with energy, and not on its length. The second set of values has scattering in proportion to the density of states, which in doped crystals missed measurements by more, nearly always falling short, and sometimes had the wrong sign.", "Doping only moves the Fermi level in the static crystal's bands, which is crude at 10²¹ per cm³. Phonon drag and polarons are left out, and whether the crystal can be so doped or so heated isn't calculated.", "The remaining notes are on the crystal's structure and ground state.", "The gap of an oxide of Zn, Cd, In or tetravalent Sn in r²SCAN is often half the real one."], "caution": "Some of these results are doubtful; see the notes after them.", "values": {"net_doping_per_cm3": [1e+18, 1e+19, 1e+20, 1e+21], "seebeck_coefficient_microvolt_per_K": {"300 K": [619, 422, 234, 92], "600 K": [728, 530, 334, 158], "900 K": [663, 588, 393, 206]}, "seebeck_coefficient_with_scattering_by_density_of_states_microvolt_per_K": {"300 K": [526, 332, 161, 53], "600 K": [646, 452, 260, 105], "900 K": [-553, 433, 322, 148]}, "seebeck_coefficient_by_axis_microvolt_per_K": {"a": {"300 K": [614, 417, 230, 91], "600 K": [725, 527, 332, 158], "900 K": [674, 588, 393, 207]}, "c": {"300 K": [635, 438, 248, 93], "600 K": [735, 537, 341, 159], "900 K": [632, 589, 393, 203]}}, "conductivity_over_relaxation_time_1e18_per_ohm_m_s": {"300 K": [0.016, 0.16, 1.5, 14], "600 K": [0.014, 0.14, 1.4, 14], "900 K": [0.015, 0.14, 1.4, 13]}, "conductivity_over_relaxation_time_by_axis_1e18_per_ohm_m_s": {"a": {"300 K": [0.018, 0.18, 1.8, 16], "600 K": [0.016, 0.16, 1.6, 15], "900 K": [0.017, 0.15, 1.5, 15]}, "c": {"300 K": [0.011, 0.11, 1.1, 11], "600 K": [0.011, 0.11, 1.1, 11], "900 K": [0.011, 0.1, 1.0, 10]}}, "undoped_seebeck_coefficient_microvolt_per_K": {"600 K": -720, "900 K": -474}, "undoped_seebeck_coefficient_with_scattering_by_density_of_states_microvolt_per_K": {"600 K": -853, "900 K": -554}, "undoped_seebeck_coefficient_by_axis_microvolt_per_K": {"a": {"600 K": -701, "900 K": -460}, "c": {"600 K": -762, "900 K": -504}}, "undoped_conductivity_over_relaxation_time_1e18_per_ohm_m_s": {"600 K": 0.00025, "900 K": 0.014}, "undoped_conductivity_over_relaxation_time_by_axis_1e18_per_ohm_m_s": {"a": {"600 K": 0.00025, "900 K": 0.014}, "c": {"600 K": 0.00024, "900 K": 0.013}}, "undoped_carriers_of_each_sign_per_cm3": {"600 K": 1500000000000000.0, "900 K": 9.1e+16}, "fermi_level_below_the_valence_band_top_eV": {"300 K": [-0.11, -0.05, 0.02, 0.13], "600 K": [-0.29, -0.17, -0.05, 0.11], "900 K": [-0.5, -0.32, -0.14, 0.07]}, "conductivity_mass_in_electron_masses": {"300 K": [1.8, 1.8, 1.8, 2.0], "600 K": [2.0, 2.0, 2.0, 2.1], "900 K": [2.1, 2.1, 2.1, 2.2]}, "seebeck_mass_in_electron_masses": {"300 K": [2.6, 2.7, 2.8, 3.3], "600 K": [3.1, 3.1, 3.1, 3.3], "900 K": [3.3, 3.3, 3.3, 3.4]}, "highest_power_factor_over_relaxation_time_1e10_W_per_m_K2_s": {"300 K": 12, "600 K": 34, "900 K": 56}, "doping_at_that_power_factor_per_cm3": {"300 K": 8e+20, "600 K": 1e+21, "900 K": 1e+21}, "seebeck_coefficient_at_that_power_factor_microvolt_per_K": {"300 K": 103, "600 K": 158, "900 K": 206}, "gap_of_these_bands_eV": 1.05}, "structure": {"cell": {"a": 3.618, "c": 25.872}, "sites": [["Cd", "3a", 0, 0, 0], ["Cd", "3a", 0, 0, 0.2219], ["Cd", "3a", 0, 0, 0.4441], ["O", "3a", 0, 0, 0.0852], ["O", "3a", 0, 0, 0.3075], ["O", "3a", 0, 0, 0.5293]], "relaxed_in": "r²SCAN", "starting_structure": "a calculated one from the Alexandria database"}, "ground_state": {"method": "r²SCAN", "program": "dft", "energy_above_hull_meV_per_atom": 84, "magnetic_order": "none"}, "notes_on_the_results": {"notes": ["HSE06's levels were calculated at every k-point. A rough fit to them, from r²SCAN's bands, served only to choose the first of those k-points.", "The bands have a gap of 1.05 eV, against a gap of 0.10 eV in r²SCAN with spin–orbit coupling.", "Within 0.3 eV of their top, the valence bands have maxima at Γ (one valley), at Γ (one valley, 0.03 eV lower), at Γ (one valley, 0.09 eV lower), at the zone-boundary point k = (0, 0, 1.5) (one valley, 0.19 eV lower) and further off at other points. Here k is in the reciprocal axes of the conventional cell. Valleys with a barrier of under 15 meV between them count as one. Where two bands cross, the interpolation can make the crossing look like a valley.", "The sums count the calculated bands' states within 1.2 eV of the band edges, with BoltzTraP2's limit on the Fermi function's argument (fd._FD_XMAX) set to 60. For the second set, our script finds the mean squared velocity at each energy in bins of 0.005 meV, on up to eight randomly shifted k-meshes.", "BoltzTraP2 interpolated the bands from 261 k-points that symmetry leaves distinct, and misses further points near the edges by about 1 meV. The crystal's lattice planes lie up to 8.6 Å apart, so each k-point near a band edge was put on a line of 12 across the zone, at right angles to those planes. As a check, the sums were repeated with lines of half as many, and with a Fourier series that is smoother from one line to the next, each time with other random shifts. That changes the given tables of Seebeck coefficients and conductivities by 4% or less, with a coefficient's size taken as at least 86 μV/K and at most 500.", "The undoped crystal's own electrons and holes change the coefficient by 10 μV/K or more up to 10¹⁸ per cm³ at 900 K, and the second set's often at heavier doping and lower temperature too. Those values hang on the gap, and on giving electrons and holes the same relaxation time.", "The undoped values hang on the gap, and the coefficient above all on the assumption that electrons and holes have the same relaxation time. At 600 and 900 K they hold only for a perfect crystal, since a real one's defects can outnumber so few carriers. At 300 K so few carriers cross the gap that they aren't given.", "The highest power factor is sought among the dopings of 10¹⁷ to 10²¹ per cm³ that give the coefficient the carriers' own sign, and leave the Fermi level within 0.5 eV of the gap. At 600 and 900 K it is still rising at one of those limits.", "The remaining notes are on the crystal's structure and ground state.", "The crystal lies 84 meV per atom above another structure of this formula, a measured one (COD 9006671) in space group Fm-3m."]}, "run_times": {"this_property": ["r²SCAN+SOC single point with band energies, 2 runs (6 atoms, 242 k-points): 6 s (bands at 36 k-points) and 10 s (bands at 49 k-points) on 16 vCPUs (AMD EPYC).", "r²SCAN+SOC single point with band energies, 4 runs (6 atoms, 242 k-points): from 19 s (bands at 3 k-points) to 22 s (bands at 9 k-points) on 4 vCPUs (Intel Xeon), summing to 84 s.", "Gaussian-process model of a hybrid's correction to the bands, 4 runs: 1 to 2 s each on 4 vCPUs (AMD EPYC), summing to 6 s.", "HSE06+SOC single point with band energies, 3 runs (6 atoms, 50 k-points, light settings): from 57 s to 61 s (both of those: bands at 19 k-points) on 16 vCPUs (AMD EPYC), summing to 2.9 min.", "HSE06+SOC single point with band energies, 3 runs (6 atoms, 50 k-points, light settings): from 91 s (bands at 7 k-points) to 12 min (bands at 174 k-points) on 16 vCPUs (Intel Xeon), summing to 24 min.", "BoltzTraP2, band interpolation and Boltzmann transport, 3 runs (6 atoms, 16 bands): from 31 s to 65 s (both of those: 261 irreducible k-points) on 4 vCPUs (AMD EPYC), summing to 2.6 min.", "BoltzTraP2, band interpolation and search for valleys (6 atoms, 16 bands, 87 irreducible k-points): 33 s on 4 vCPUs (AMD EPYC).", "Together these used 7.6 vCPU-hours."]}}